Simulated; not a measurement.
{"formula": "ZnInGa6", "space_group": "P4/mmm", "property": "optical response and colour of a metal", "method": {"name": "r²SCAN", "program": "dft", "known_error": "In our tests on 21 metals, its reflectance near 633 nm missed the measured one by 4 percentage points in the median, but by 19 to 28 in copper, TiN and AuAl₂, and in an earlier test by 38 in VN."}, "notes": ["The spectrum is that of independent particles, without local fields or spin–orbit coupling. The free electrons' damping isn't calculated, but taken as 0.1 eV. The transitions between bands are smeared by 0.1 eV, and their lifetimes, which would smooth peaks and dips, are left out.", "A reflectance is a flat surface's at normal incidence, and the colour is that of its mirror reflection in daylight. They and ε are means over polarisations. The film is free-standing and has that mean ε, and the sunlight is AM1.5G. The sphere is far smaller than the wavelength, and a value for a range is a mean over photon energy.", "The lowest plasmon is taken as the first energy at which ε₁ rises through zero with an ε₂ under 2, or under 5 if that zero is sharp. The strongest peak of energy loss can lie far higher. Over 8 eV ε₁ often grazes zero, so the plasmon can be many eV wide, and another zero could have counted. Its energy hasn't been tested against measurement."], "structure": {"cell": {"a": 4.238, "c": 8.249}, "sites": [["Zn", "1a", 0, 0, 0], ["In", "1b", 0, 0, 0.5], ["Ga", "1c", 0.5, 0.5, 0], ["Ga", "1d", 0.5, 0.5, 0.5], ["Ga", "4i", 0, 0.5, 0.2302]], "relaxed_in": "r²SCAN", "starting_structure": "a calculated one from the Alexandria database"}, "values": {"unscreened_plasma_energy_of_free_electrons_eV": 10.34, "least_unscreened_plasma_energy_over_polarisations_eV": 9.91, "polarisation_of_plasmon_and_onset": "none, as they are those of the mean ε", "lowest_plasmon_eV": 13.19, "interband_onset_eV": null, "reflectance_percent": {"450 nm": 93, "550 nm": 93, "633 nm": 93, "650 nm": 93}, "permittivity_at_633_nm": {"ε1": -58, "ε2": 18}, "interband_ε2": {"0.5 eV": 201, "0.75 eV": 121, "1 eV": 67, "1.25 eV": 64, "1.5 eV": 52, "2 eV": 16, "3 eV": 4.4, "5 eV": 0.94}, "plasmonic_quality_−ε1/ε2_at_633_nm": 3.1, "colour_CIELAB": {"L*": 97, "a*": 0, "b*": 0, "C*": 0}, "sunlight_absorbed_by_an_opaque_piece_percent": 8, "daylight_through_a_10_nm_film_percent": 9, "width_of_hyperbolic_range_eV": 0.0, "absorption_of_a_small_sphere_in_water_um2_per_um3": {"400 to 700 nm": 2.0, "700 to 1350 nm": 0.69}, "mean_interband_ε2_from_800_to_2500_nm": 93}, "ground_state": {"method": "r²SCAN", "program": "dft", "energy_above_hull_meV_per_atom": 137, "magnetic_order": "none"}, "notes_on_the_results": {"notes": ["The free electrons' plasma energy is 10.34 eV (10.5 across c and 9.9 along c). With the transitions between bands, the lowest plasmon lies at 13.19 eV, where the mean ε₁ rises through zero and ε₂, with the free electrons' part, is 0.12.", "The mean ε₂ of the transitions between bands is already over 1 at 0.3 eV, the lowest energy that is looked at, so no onset is given. A clear window, in which it stays under 1 just above the plasmon, is looked for only where the plasmon lies under 5 eV.", "The absorption of a small sphere of it in water has no strong, clear peak between 0.5 and 5 eV, but rises to 25 μm² per μm³ by 5 eV. The sphere's plasmon needs ε₁ near −3.5 and a small ε₂."]}, "run_times": {"this_property": ["r²SCAN single point with independent-particle optics (8 atoms, 400 k-points, 100-point k-mesh for the optics, 100 bands, k·p interpolation between the k-points): 64 s on 4 vCPUs (AMD EPYC)."]}}